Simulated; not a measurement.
{"formula": "LiBeP", "space_group": "P4/nmm", "property": "point defect", "of": {"defect": "Mg on Li's site"}, "method": {"name": "HSE06 supercell at one k-point, with the atoms held where r²SCAN left them after a search in PBEsol, and corrected for its size", "program": "VASP 6.6.1, with our DFT code for the band gap and the permittivities, and pydefect 0.10.1 for the correction"}, "notes": ["Charges from +1 to −1 were calculated, in a supercell of 60 atoms whose images lie 10.1 Å apart. There, at one mean-value k-point, away from Γ, VASP relaxed ten defect structures with PBEsol, and then, with r²SCAN, the best at each charge that the defect held. A relaxation stops, often at its first step in the second functional, once it is predicted to gain under 4 meV more in the first or 8 meV in the second, and that gain is counted. One that runs out of steps may have up to 50 meV left. The size correction (after Kumagai and Oba) uses a static permittivity of 10.9 to 16.4 by axis.", "Only the nearest neighbours are listed, so longer bonds may be left out.", "A shallow level's depth isn't the hybrid's own, since the model takes its mass and permittivity from the study in r²SCAN.", "The remaining notes are on the crystal's structure and ground state.", "The gap in r²SCAN is typically 20 to 30% too narrow, by our tests."], "caution": "Some of these results are doubtful; see the notes after them.", "structure": {"origin_choice": 2, "cell": {"a": 3.608, "c": 6.003}, "sites": [["Li", "2c", 0.25, 0.25, 0.3535], ["Be", "2a", 0.75, 0.25, 0], ["P", "2c", 0.25, 0.25, 0.783]], "relaxed_in": "r²SCAN", "starting_structure": "a measured one from the Crystallography Open Database"}, "values": {"host_band_gap_eV": 1.77, "stable_charges": [1, 0], "transition_levels": [{"charges": "+1/0", "above_valence_band_eV": 1.75, "below_conduction_band_eV": 0.02, "kind": "shallow donor"}]}, "ground_state": {"method": "r²SCAN", "program": "our DFT code", "energy_above_hull_meV_per_atom": 0, "magnetic_order": "none"}, "notes_on_the_results": {"notes": ["VASP then ran HSE06 on two of the defect's structures and on the perfect cell, with the atoms held. Those are the states that were stable in r²SCAN or might become so, and the hybrid hasn't tested any other charge. The valence-band top is the perfect cell's highest level, moved by r²SCAN's step from its k-point to the true top, and the gap of 1.8 eV is HSE06's by our DFT code.", "As the Fermi level rises through the gap, the defect's charge goes from +1 to 0. (+1/0) is shallow: no deeper state of its electron was found, and a hydrogen-like model with a calculated band mass of 0.33 free-electron masses binds it by roughly 0.022 eV. No negative state was found to be stable in the gap.", "Counting from the valence-band top, the study from r²SCAN's energies, in the same gap, has (+1/0) shallow, about 0.022 eV from the conduction-band bottom by a hydrogen-like model.", "At a charge of +1, it has 5 P at 2.57 to 2.68 Å, 4 Be at 2.83 Å and 4 Li at 3.16 Å, where Li had 5 P at 2.58 to 2.68 Å, 4 Be at 2.79 Å and 4 Li at 3.10 Å.", "In HSE06 some of the charge is in a band at a charge of 0, so that state is left out.", "At a charge of −1 the extra electrons spread widely from each of the search's usual starting structures that settled in PBEsol, whose conduction band lies too low. A DX centre isn't ruled out.", "These further numbers aren't settled. A state at a charge of 0 isn't counted, since some of the charge is in a band. If it is counted, then by HSE06's own states, at +1 and 0, (+1/0) lies 0.13 eV inside the conduction band. The energy of so spread an electron depends on the cell. At its one k-point, the perfect crystal's lowest empty level lies 0.64 eV above the conduction-band bottom, and the electron gains up to 0.17 eV by exchange with itself."], "on_the_method": {"known_error": "Twenty donors' levels were 0.13 eV from measured ones on average, but the eight deeper than 0.1 eV were 0.3 off and the worst 1.2."}}, "run_times": {"this_property": ["Our DFT code, r²SCAN single point (6 atoms, 128 k-points): 7 s on 4 vCPUs (Intel Xeon Platinum 8259CL).", "Our DFT code, HSE06 single point with band energies (6 atoms, 128 k-points, bands at 3 k-points): 17 s on 16 vCPUs (AMD EPYC).", "Our DFT code, r²SCAN single point with band energies (6 atoms, 216 k-points, bands at 4 k-points): 5 s on 4 vCPUs (AMD EPYC).", "Our DFT code, r²SCAN DFPT Γ-point phonons, permittivity and Born charges with their ground state (6 atoms, 192 k-points, 600-point k-mesh for the density and further k-points of its own for the field's response): 35 s on 4 vCPUs (AMD EPYC).", "pydefect, finite-size charge corrections, 10 runs: 2 to 3 s each on 4 vCPUs, summing to 23 s.", "Its runs, timed or not, include those on the perfect crystal, and the semilocal search for the defect's structures."]}}